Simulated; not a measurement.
{"formula": "Cu6Au3Ga", "space_group": "P2_1/m", "property": "Bader charges", "method": {"name": "r²SCAN, with Bader's analysis of the density", "program": "our DFT code", "known_error": "In our tests on over 100 crystals, our DFT code's and VASP's mean charges of an element differed by 0.01 e in the median, and by about 0.3 e at most, in perchlorates, where our DFT code's match a calculation with all the electrons."}, "notes": ["Sites are numbered by element in the order of the structure's list, and are given only where an element's atoms differ by 0.05 e or more.", "A Bader charge is not an oxidation state: in a salt it's usually smaller, and in an alloy it also counts how the atoms share the space.", "Our own script averages the atoms' charges, and gives any maximum of the density on a bond between two like atoms of a non-metal or metalloid to those atoms.", "Electrons between the atoms, as in an electride, count as an atom's unless the density has a maximum there.", "The values leave out spin–orbit coupling."], "values": {"mean_charges_e": {"Cu": 0.17, "Au": -0.4, "Ga": 0.2}, "charges_of_unlike_sites_e": {"Cu1": 0.18, "Cu2": 0.09, "Cu3": 0.1, "Cu4": 0.31, "Cu5": 0.21, "Cu6": 0.1, "Au1": -0.36, "Au2": -0.35, "Au3": -0.48}, "mean_basin_volumes_Å3": {"Cu": 11.6, "Au": 17.9, "Ga": 13.4}}, "structure": {"cell": {"a": 8.132, "b": 3.905, "c": 8.663, "beta": 95.04}, "sites": [["Cu", "2e", 0.0458, 0.25, 0.3965], ["Cu", "2e", 0.149, 0.25, 0.6964], ["Cu", "2e", 0.2288, 0.25, 0.9916], ["Cu", "2e", 0.4462, 0.25, 0.6024], ["Cu", "2e", 0.659, 0.25, 0.2005], ["Cu", "2e", 0.8689, 0.25, 0.812], ["Au", "2e", 0.3455, 0.25, 0.2974], ["Au", "2e", 0.5526, 0.25, 0.9018], ["Au", "2e", 0.7561, 0.25, 0.496], ["Ga", "2e", 0.9433, 0.25, 0.1148]], "relaxed_in": "r²SCAN", "starting_structure": "a calculated one from the Alexandria database"}, "ground_state": {"method": "r²SCAN", "program": "our DFT code", "energy_above_hull_meV_per_atom": 30, "magnetic_order": "none"}, "run_times": {"this_property": ["Our DFT code, r²SCAN single point with Bader charges (20 atoms, 336 k-points): 41 s on 16 vCPUs (Intel Xeon)."]}}